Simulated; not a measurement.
{"formula": "Ni5Te4", "space_group": "I4/m", "property": "Bader charges", "method": {"name": "r²SCAN, with Bader's analysis of the density", "program": "our DFT code", "known_error": "In our tests on over 100 crystals, our DFT code's and VASP's mean charges of an element differed by 0.01 e in the median, and by about 0.3 e at most, in perchlorates, where our DFT code's match a calculation with all the electrons."}, "notes": ["Sites are numbered by element in the order of the structure's list, and are given only where an element's atoms differ by 0.05 e or more.", "A Bader charge is not an oxidation state: in a salt it's usually smaller, and in an alloy it also counts how the atoms share the space.", "Our own script averages the atoms' charges, and gives any maximum of the density on a bond between two like atoms of a non-metal or metalloid to those atoms.", "Electrons between the atoms, as in an electride, count as an atom's unless the density has a maximum there.", "The values leave out spin–orbit coupling."], "caution": "The crystal's structure or ground state is in some doubt; see the notes after the results.", "structure": {"cell": {"a": 9.257, "c": 3.822}, "sites": [["Ni", "2a", 0, 0, 0], ["Ni", "8h", 0.3237, 0.406, 0], ["Te", "8h", 0.0813, 0.2657, 0]], "relaxed_in": "r²SCAN", "starting_structure": "a calculated one from the Open Quantum Materials Database"}, "values": {"mean_charges_e": {"Ni": 0.09, "Te": -0.11}, "charges_of_unlike_sites_e": {"Ni1": 0.04, "Ni2": 0.1}, "mean_basin_volumes_Å3": {"Ni": 11.8, "Te": 26.2}}, "ground_state": {"method": "r²SCAN", "program": "our DFT code", "energy_above_hull_meV_per_atom": 57, "magnetic_order": "antiferromagnetic", "kind_of_order_is_decided_in_this_method": false}, "notes_on_the_results": {"notes": ["The remaining notes are on the crystal's structure and ground state.", "Another structure of this formula, one from our own calculations in space group Immm, lies 47 meV per atom below the crystal.", "The magnetic order is undecided, since the lowest states are too close to rank with confidence. DFT often gives a metal weak moments that the real one lacks, so this one's may not be real."]}, "run_times": {"this_property": ["Our DFT code, r²SCAN single point with Bader charges (9 atoms, 648 k-points, spin-polarised): 63 s on 16 vCPUs (AMD EPYC)."]}}